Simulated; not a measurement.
{"material": "amorphous Hf₅₃Y₄₇ oxynitride with 10% N", "nominal_atomic_percent": {"Hf": 19.77, "N": 6.27, "O": 56.43, "Y": 17.53}, "how_its_cells_were_made": "The learned potential PET-MAD-S 1.6 cooled 6 melts of about 101 atoms (starting temperature 4400 to 4500 K) at 97 to 290 K/ps, with its pressure corrected to DFT's, to 45% of their starting temperature, and then to 300 K in a few ps. VASP, in r²SCAN+rVV10 without spin, then relaxed each glass's atoms and volume at 0 K. Springs kept the hot anions from pairing. So fast a quench leaves more disorder than a real glass has, and the composition may really crystallise or unmix.", "cell": "Number 3 of 6. One cell's values scatter about the glass's.", "atoms_in_the_cell": {"Hf": 20, "N": 6, "O": 58, "Y": 18}, "structure": {"method": "A learned potential's quench, last relaxed in r²SCAN+rVV10 by our DFT code.", "cubic_cell_side_angstrom": 11.07, "positions_angstrom": {"Hf": [[10.24, 10.16, 3.75], [2.05, 8.47, 3.12], [8.24, 2.18, 8.93], [6.98, 3.51, 1.29], [6.57, 3.53, 5.01], [5.38, 1.23, 6.74], [3.14, 2.71, 0.62], [8.35, 8.27, 8.82], [9.99, 7.25, 5.49], [5.28, 9.12, 2.31], [4.44, 8.02, 8.47], [10.56, 4.15, 6.11], [6.43, 7.17, 5.3], [4.27, 9.69, 5.4], [2.8, 0.15, 8.07], [4.21, 5.02, 2.93], [2.82, 9.64, 10.97], [10.65, 10.65, 8.99], [1.09, 9.39, 6.04], [9.63, 2.3, 3.62]], "N": [[10.03, 9.33, 5.65], [5.29, 2.57, 0.6], [3.54, 0.51, 6.0], [6.03, 10.74, 1.51], [3.69, 10.06, 3.3], [5.92, 3.8, 3.17]], "O": [[8.25, 6.91, 4.41], [3.0, 6.49, 8.01], [9.96, 5.97, 7.08], [8.62, 3.5, 5.0], [0.24, 2.67, 4.89], [1.3, 4.41, 6.93], [1.88, 7.84, 10.37], [2.94, 9.28, 7.27], [4.25, 8.36, 0.67], [3.06, 3.9, 10.01], [6.19, 1.55, 4.84], [10.27, 1.57, 9.28], [8.79, 10.19, 8.25], [8.97, 0.5, 4.45], [10.41, 3.55, 2.15], [4.82, 6.4, 4.24], [2.62, 4.41, 1.55], [7.78, 5.42, 1.16], [8.07, 2.08, 2.2], [7.86, 7.64, 6.9], [4.88, 6.23, 9.55], [10.77, 0.82, 2.58], [0.87, 7.41, 6.38], [10.15, 10.6, 11.0], [10.55, 8.45, 9.08], [0.17, 7.96, 3.71], [6.79, 3.64, 8.76], [1.13, 10.37, 4.25], [9.49, 3.52, 7.79], [5.86, 10.33, 6.62], [6.01, 8.96, 4.35], [2.53, 6.74, 2.37], [8.6, 8.25, 10.9], [0.76, 10.86, 7.32], [8.63, 3.21, 10.82], [1.42, 9.57, 1.48], [4.11, 9.95, 9.42], [4.97, 5.67, 1.19], [8.23, 6.23, 9.5], [10.6, 6.47, 1.32], [9.42, 9.21, 2.22], [2.73, 8.3, 4.99], [6.37, 8.41, 9.25], [3.29, 0.5, 0.58], [4.56, 1.44, 8.61], [0.39, 5.16, 9.85], [4.93, 7.74, 6.58], [6.48, 5.26, 6.11], [3.24, 2.19, 2.79], [7.43, 1.4, 7.26], [10.69, 5.48, 4.59], [7.59, 0.74, 10.25], [6.9, 8.06, 1.77], [1.54, 10.59, 9.69], [2.12, 2.04, 7.76], [4.72, 3.26, 6.38], [2.66, 4.65, 4.36], [1.19, 2.25, 0.14]], "Y": [[10.2, 1.74, 0.57], [4.67, 4.03, 8.58], [0.81, 5.11, 2.78], [5.44, 0.59, 10.53], [1.98, 0.48, 2.55], [8.04, 10.14, 0.77], [3.13, 6.08, 0.06], [5.29, 1.33, 2.83], [7.98, 5.21, 7.68], [6.44, 6.88, 11.02], [2.46, 2.69, 5.67], [0.85, 6.74, 8.47], [0.96, 3.18, 9.1], [8.72, 7.09, 2.37], [9.58, 5.16, 10.91], [8.03, 10.55, 6.2], [2.94, 6.3, 5.85], [10.86, 8.48, 0.3]]}}, "density": {"method": "The volume that VASP's r²SCAN+rVV10 gave after the learned potential's quench.", "known_error": "It was 4% from the measured density (root mean square) in 45 oxide glasses and dense films.", "g_per_cm3": 7.57}, "thermal_conductivity": {"method": "Calculated by the harmonic theory of Allen and Feldman, in r²SCAN+rVV10 without spin, by our plane-wave PAW DFT code. That relaxed the cell's atoms again at its volume, to 0.003 eV/Å, and found its force constants by perturbation theory, at 500 eV and Γ. They were interpolated to 4×4×4 wavevectors, with the long-ranged forces of the Born charges. A mode's diffusivity sums its couplings to the others by the heat flux, and we gave that sum's delta function a Gaussian's standard deviation of 1 meV, which is four spacings of the lower half of the modes. The modes have Bose–Einstein statistics, and the structure is frozen at every temperature. Anharmonicity, the long free paths of sound waves, any electrons' heat and a film's interfaces are left out.", "known_error": "It usually reads low, and it failed its check on films. For about 55 bulk oxide glasses at room temperature, it gave a median 0.8 of the measured value, and 0.65 to 1.1 for eight in ten. About a quarter of those were measured as diffusivities, which we multiplied by our own heat capacities. For 19 oxide and nitride films the median was 0.8 too, but that range was 0.5 to 1.6, and it predicted the changes between one laboratory's films no better than assuming none. In–Zn and In–Ga–Zn oxides read 0.45 to 0.75, and no oxide of Hf or Zr could be checked. Other temperatures are nearly unchecked, and the cold values can be much lower still, as Si₃N₄'s was at 100 K.", "cautions": ["Some of these results are doubtful; see the notes after them."], "at_300_k_w_per_m_k": 0.833, "along_x_y_and_z_at_300_k_w_per_m_k": [0.863, 0.789, 0.846], "by_temperature_w_per_m_k": {"100 K": 0.438, "150 K": 0.593, "200 K": 0.703, "250 K": 0.78, "300 K": 0.833, "400 K": 0.897, "500 K": 0.932, "600 K": 0.952}, "notes_on_the_results": {"cautions": ["In this cell, some interpolated modes away from Γ are imaginary, and are left out."]}}, "dielectric_response": {"method": "Perturbation theory in r²SCAN+rVV10 by our DFT code, on a shifted 2×2×2 mesh, with the ions' part from the harmonic modes at Γ. One soft mode can dominate that part in a cell.", "known_error": "These weren't themselves checked against measurements. In 356 oxide cells both constants were a median 2% above those of a method in VASP, whose static constant erred by about 25% against measured oxides. That one was 1.6 to 1.8 times too high for five of nine films with much La or Zr, and only 0.4 to 0.6 of the four highest measured constants, those of Nb₂O₅, SrTa₂O₆, LaLuO₃ and a bismuth borate.", "electronic_dielectric_constant": 4.45, "static_dielectric_constant": 23.5, "mean_born_charges_e": {"Hf": 4.81, "N": -2.99, "O": -2.54, "Y": 3.85}}, "notes_on_the_results": {"remarks": ["1 of the 6 melts showed Bragg peaks at first, and ended amorphous only when cooled again, faster."]}, "run_times": ["r²SCAN+rVV10 relaxation, perturbation theory with a field and Allen–Feldman sums in our DFT code (102 atoms): 810 s on 16 vCPUs (AMD EPYC)."]}